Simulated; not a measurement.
{"formula": "Ag3BiS3", "space_group": "R3c", "property": "infrared spectrum", "method": {"name": "r²SCAN, from the harmonic vibrations at Γ and the Born charges", "program": "dft", "known_error": "In our tests of r²SCAN on 200 measured infrared and Raman lines of 41 crystals, half of the frequencies were within 1.6% and nine in ten within 7%, soft ones worst, but no intensity was compared with a measurement."}, "notes": ["By symmetry, the optical modes are 6A1 + 13E, seen in both Raman and infrared spectra; and 7A2, seen in neither.", "Only a few kinds of bond are examined in naming a mode's motion, so it may also stretch others.", "The lines are at their harmonic, transverse frequencies. Stability away from Γ wasn't calculated. Intensities are areas, averaged over directions and for a mole of the formula as it's written. A relative one has the largest as 100, and is null where symmetry forbids the line. Brackets give the direction of the field that is absorbed. Only the main shares of the kinetic energy are given.", "r²SCAN can greatly overstate the polar distortion of a salt of Pb or Bi, and the frequencies and the static permittivity may then be well off.", "The values leave out spin–orbit coupling.", "The remaining notes are on the crystal's structure and ground state.", "r²SCAN puts Cu's and Ag's filled d levels too high, so such a compound's gap is typically 0.6 to 1.1 eV too narrow, and can close.", "With spin–orbit coupling a gap in r²SCAN is usually too narrow, so it needn't be nearer the real one than the gap without."], "caution": "Some of these results are doubtful; see the notes after them.", "structure": {"cell": {"a": 11.272, "c": 8.706}, "sites": [["Ag", "18b", 0.0329, 0.4004, 0], ["Bi", "6a", 0, 0, 0.1533], ["S", "18b", 0.2253, 0.1202, 0.4959]], "relaxed_in": "r²SCAN", "starting_structure": "a calculated one, made by putting other elements into a structure from the Materials Project or the Crystallography Open Database and relaxing it with the learned potential PET-OMat"}, "values": {"infrared_active_lines": 19, "strongest_line_cm-1": 227, "its_intensity_km_per_mol": 499, "total_intensity_km_per_mol": 1399, "highest_polar_longitudinal_frequency_cm-1": 307, "lines": [{"frequency_cm-1": 20, "symmetry": "A2", "relative_intensity": null, "raman_active": false, "kinetic_energy": "Ag 95%"}, {"frequency_cm-1": 21, "symmetry": "E (⊥ c)", "relative_intensity": 1, "raman_active": true, "kinetic_energy": "Ag 88%"}, {"frequency_cm-1": 29, "symmetry": "E (⊥ c)", "relative_intensity": 0, "raman_active": true, "kinetic_energy": "Ag 90%"}, {"frequency_cm-1": 30, "symmetry": "A1 (∥ c)", "relative_intensity": 1, "raman_active": true, "kinetic_energy": "Ag 90%"}, {"frequency_cm-1": 40, "symmetry": "A1 (∥ c)", "relative_intensity": 0, "raman_active": true, "kinetic_energy": "Ag 85%"}, {"frequency_cm-1": 43, "symmetry": "A2", "relative_intensity": null, "raman_active": false, "kinetic_energy": "Ag 83%, Bi 15%"}, {"frequency_cm-1": 44, "symmetry": "E (⊥ c)", "relative_intensity": 3, "raman_active": true, "kinetic_energy": "Ag 49%, Bi 40%"}, {"frequency_cm-1": 47, "symmetry": "E (⊥ c)", "relative_intensity": 0, "raman_active": true, "kinetic_energy": "Ag 93%"}, {"frequency_cm-1": 52, "symmetry": "A2", "relative_intensity": null, "raman_active": false, "kinetic_energy": "Ag 52%, Bi 27%, S 22%"}, {"frequency_cm-1": 59, "symmetry": "E (⊥ c)", "relative_intensity": 0, "raman_active": true, "kinetic_energy": "Ag 62%, Bi 29%"}, {"frequency_cm-1": 83, "symmetry": "E (⊥ c)", "relative_intensity": 0, "raman_active": true, "kinetic_energy": "Ag 59%, Bi 22%, S 19%"}, {"frequency_cm-1": 86, "symmetry": "E (⊥ c)", "relative_intensity": 9, "raman_active": true, "kinetic_energy": "Ag 44%, Bi 36%, S 20%"}, {"frequency_cm-1": 90, "symmetry": "A1 (∥ c)", "relative_intensity": 5, "raman_active": true, "kinetic_energy": "Ag 44%, Bi 41%, S 15%"}, {"frequency_cm-1": 104, "symmetry": "A2", "relative_intensity": null, "raman_active": false, "kinetic_energy": "Bi 47%, Ag 43%"}, {"frequency_cm-1": 191, "symmetry": "A1 (∥ c)", "relative_intensity": 0, "raman_active": true, "kinetic_energy": "S 97%", "motion": "stretches Ag–S"}, {"frequency_cm-1": 208, "symmetry": "E (⊥ c)", "relative_intensity": 9, "raman_active": true, "kinetic_energy": "S 90%", "motion": "stretches Ag–S"}, {"frequency_cm-1": 216, "symmetry": "E (⊥ c)", "relative_intensity": 14, "raman_active": true, "kinetic_energy": "S 92%", "motion": "stretches Ag–S"}, {"frequency_cm-1": 227, "symmetry": "E (⊥ c)", "relative_intensity": 100, "raman_active": true, "kinetic_energy": "S 78%", "motion": "stretches Ag–S and Bi–S"}, {"frequency_cm-1": 230, "symmetry": "A2", "relative_intensity": null, "raman_active": false, "kinetic_energy": "S 78%, Ag 21%", "motion": "stretches Ag–S"}, {"frequency_cm-1": 237, "symmetry": "A1 (∥ c)", "relative_intensity": 40, "raman_active": true, "kinetic_energy": "S 71%, Ag 28%", "motion": "stretches Ag–S"}, {"frequency_cm-1": 245, "symmetry": "A2", "relative_intensity": null, "raman_active": false, "kinetic_energy": "S 97%", "motion": "stretches Ag–S"}, {"frequency_cm-1": 267, "symmetry": "E (⊥ c)", "relative_intensity": 5, "raman_active": true, "kinetic_energy": "S 87%", "motion": "stretches Ag–S"}, {"frequency_cm-1": 274, "symmetry": "E (⊥ c)", "relative_intensity": 53, "raman_active": true, "kinetic_energy": "S 83%", "motion": "stretches Ag–S and Bi–S"}, {"frequency_cm-1": 294, "symmetry": "A1 (∥ c)", "relative_intensity": 29, "raman_active": true, "kinetic_energy": "S 94%", "motion": "stretches Bi–S"}, {"frequency_cm-1": 304, "symmetry": "E (⊥ c)", "relative_intensity": 10, "raman_active": true, "kinetic_energy": "S 87%", "motion": "stretches Ag–S"}, {"frequency_cm-1": 312, "symmetry": "A2", "relative_intensity": null, "raman_active": false, "kinetic_energy": "S 91%", "motion": "stretches Bi–S and Ag–S"}]}, "ground_state": {"method": "r²SCAN", "program": "dft", "energy_above_hull_meV_per_atom": 16, "magnetic_order": "none"}, "notes_on_the_results": {"notes": ["The Born charges, as means over directions and each element's atoms, are 0.92 for Ag, 3.14 for Bi and −1.97 for S. A line's dipole needn't follow from the mean Born charges, since their principal values run from 0.57 to 1.11 for Ag and from −2.91 to −1.36 for S.", "The lowest vibration at Γ, at 20 cm⁻¹, is too near zero to tell whether the crystal would distort.", "The remaining notes are on the crystal's structure and ground state.", "The crystal's relaxation moved far from the starting structure.", "Another structure of this formula, one built by analogy with a form of Ag₃SbS₃, in space group P2_1/c, lies 11 meV per atom below the crystal."]}, "run_times": {"this_property": ["r²SCAN DFPT Γ-point phonons, permittivity and Born charges with their ground state (14 atoms, 54 k-points, further k-points of its own for the field's response): 65 s on 16 vCPUs (AMD EPYC).", "r²SCAN DFPT Γ-point phonons with their ground state (14 atoms, 6×6×6 k-mesh): 1.8 min on 16 vCPUs (AMD EPYC).", "Together these used 46 vCPU-minutes."]}}